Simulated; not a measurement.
{"formula": "VNi3", "space_group": "I4/mmm", "property": "relaxed structure and ground state", "method": {"name": "vdW-DF3-opt2", "program": "VASP 6.6.1", "in_general": "The crystal is relaxed with density functional theory in VASP, a plane-wave PAW code, using vdW-DF3-opt2, a nonlocal van der Waals functional, with spin. DFT starts from a learned potential's guess (PET-MAD or PET-OMat) where that lies near the starting structure, and from the starting structure too where the guess goes far. A few collinear magnetic orders are tried wherever a moment survives, and the relaxation keeps the starting symmetry unless such an order lowers it. All this is at 0 K, for perfectly ordered crystals, without zero-point energy, spin–orbit coupling or a Hubbard U. VASP gives the energies, forces and stresses, and our own optimiser moves the atoms and the cell, with the stress corrected for the finite cutoff."}, "values": {"volume_Å3_per_atom": 10.97, "density_g_per_cm3": 8.59, "formation_energy_eV_per_atom": -0.264, "band_gap_eV": 0.0, "magnetic_order": "none"}, "structure": {"cell": {"a": 3.503, "c": 7.156}, "sites": [["V", "2a", 0, 0, 0], ["Ni", "2b", 0, 0, 0.5], ["Ni", "4d", 0, 0.5, 0.25]], "relaxed_in": "vdW-DF3-opt2", "starting_structure": "a measured one from the Crystallography Open Database", "before_relaxation": {"space_group": "I4/mmm", "cell": {"a": 3.54, "c": 7.22}, "sites": [["V", "2a", 0, 0, 0], ["Ni", "2b", 0, 0, 0.5], ["Ni", "4d", 0, 0.5, 0.25]]}}, "measured": ["Measured at an unlisted temperature: a = 3.540 Å and c = 7.220 Å (High Temp. Alloys: Theory Des., Conf. Proc., page 115, 1984; COD 1537762). The relaxed volume is 3.0% smaller."], "notes_on_the_results": {"notes": ["Relaxed VNi₃: space group I4/mmm, 4 atoms in the primitive cell, 10.97 Å³ per atom, 8.59 g/cm³", "Neighbours: V has 12 Ni (4 at 2.48 and 8 at 2.50 Å) [cuboctahedron]. Ni1 has 4 V at 2.48 Å and 8 Ni at 2.50 Å [cuboctahedron]. Ni2 has 8 Ni (4 at 2.48 and 4 at 2.50 Å) and 4 V at 2.50 Å [cuboctahedron]. The shortest V–V distance is 3.50 Å.", "Formation energy: −0.264 eV per atom, from bcc V (space group Im-3m) and ferromagnetic fcc Ni (space group Fm-3m).", "Magnetism: no moments. No lower state came from starting with parallel or opposed spins.", "Band gap (vdW-DF3-opt2): none, so it is a metal. The density of states at the Fermi level, averaged over about 0.1 eV, is 0.62 per eV per atom."]}, "run_times": {"this_calculation": ["VASP, vdW-DF3-opt2 single point, 8 runs (light settings): from 27 s (4 atoms, 600 k-points) to 5.6 min (8 atoms, 300 k-points, spin-polarised) on 16 vCPUs, summing to 17 min.", "The learned potential PET-OMat, finite-difference Hessian to precondition DFT's relaxation, 2 runs (4 atoms): 6 to 10 s each on 4 vCPUs (AMD EPYC).", "VASP, vdW-DF3-opt2 relaxation, 2 runs (4 atoms): 1.7 min (432 k-points, 3 steps) and 8.3 min (15×15×15 k-mesh, 4 steps) on 16 vCPUs.", "VASP, vdW-DF3-opt2 single point with band energies (4 atoms, 972 k-points, bands at 307 k-points): 1.9 min on 16 vCPUs (AMD EPYC).", "Together these used 7.6 vCPU-hours."]}}